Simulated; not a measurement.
{"formula": "MnMoSe4", "space_group": "Cm", "property": "band gap", "method": {"name": "HSE06, without phonons or spin–orbit coupling", "program": "dft", "known_error": "In our tests on 44 magnetic insulators of 3d metals, HSE06 missed the measured gap, mostly an edge of absorption, by 0.7 eV on average, and was usually too wide."}, "notes": ["Whether the gap is direct is judged in the zone of the magnetic cell, which is twice as large as the crystal's primitive cell and folds its bands.", "The remaining notes are on the crystal's structure and ground state.", "r²SCAN+rVV10 can choose the wrong magnetic order, or give one to a crystal that really has none."], "caution": "Some of these results are doubtful; see the notes after them.", "structure": {"cell": {"a": 13.522, "b": 3.405, "c": 6.005, "beta": 114.5}, "sites": [["Mn", "2a", 0, 0, 0], ["Mo", "2a", 0.495, 0, 0.5567], ["Se", "2a", 0.111, 0, 0.452], ["Se", "2a", 0.3868, 0, 0.0783], ["Se", "2a", 0.631, 0, 0.9896], ["Se", "2a", 0.8607, 0, 0.5756]], "relaxed_in": "r²SCAN+rVV10", "starting_structure": "a calculated one from the Alexandria database"}, "values": {"band_gap_eV": 0.18, "gap_type": "indirect", "least_direct_gap_eV": 0.25}, "ground_state": {"method": "r²SCAN+rVV10", "program": "dft", "energy_above_hull_meV_per_atom": 158, "band_gap_eV": 0.06, "magnetic_order": "antiferromagnetic"}, "notes_on_the_results": {"notes": ["HSE06 can hold up moments and open a false gap in a compound of a 4d or 5d metal that is really a metal, as many ruthenates and molybdates are.", "The remaining notes are on the crystal's structure and ground state.", "The crystal's relaxation moved far from the starting structure.", "Calculated moments can open a gap as narrow as this crystal's in one that is really a metal, as r²SCAN's do in TaSe₂, though a real gap may also be wider."]}, "run_times": {"this_property": ["HSE06 single point with band energies, 6 runs (12 atoms, 36 k-points, spin-polarised): from 54 s (bands at 8 k-points) to 85 s (bands at 15 k-points) on 16 vCPUs (AMD EPYC), summing to 6.9 min.", "PBEsol+U single point, 6 runs (12 atoms, 24 k-points, spin-polarised): 12 to 22 s each on 4 vCPUs (AMD EPYC), summing to 1.8 min.", "PBEsol+U search for the lowest filling of the orbitals (12 atoms, 24 k-points, spin-polarised, light settings): 4.3 min on 4 vCPUs (AMD EPYC).", "Together these used 2.3 vCPU-hours."]}}